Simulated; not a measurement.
{"formula": "Ca4MgPd3", "space_group": "I4/mcm", "property": "orbital make-up of the electronic states", "method": {"name": "r²SCAN, with Löwdin's projections of the states", "program": "our DFT code", "known_error": "In our tests on 61 crystals, our DFT code and VASP agreed within 0.05 eV on a centre and 1 point on a share nine times in ten, but another choice of orbitals often changes a share by 10 to 60% of itself, and typically moves a centre by 0.1 eV, or by 0.3 for an early metal's d and 0.7 for a metal's p."}, "notes": ["Our DFT code projects the states on free atoms' orbitals, made orthogonal by Löwdin's method, and our own script averages over energy, so counts and shares are approximate.", "A shell's centre is the mean energy of the middle 80% of its filled states, over all its element's atoms, and its marks are the means around their 10% and 90% points. Its count includes its share of the bonds, so a formally empty shell has one too.", "Energies are from the Fermi level, and states are counted down to −12 eV. A shell may have gaps between its marks, so its centre is a mean and needn't be a level. Weight in a distant band can pull a mark far out, and the centre too.", "Densities of states are of both spins, and are converged to about 5%, except beside narrow peaks and in dips. Those at the Fermi level are averaged over about 0.1 eV, so beside a steep edge they take in its tail.", "The empty d shell of Ca is projected on for the shares, and not for the counts.", "The d shell of Ca is wide enough to take in part of the neighbours' states, so its weight at the Fermi level can be too high."], "caution": "Some of these results are doubtful; see the notes after them.", "structure": {"cell": {"a": 11.336, "c": 5.82}, "sites": [["Ca", "16k", 0.0826, 0.2176, 0], ["Mg", "4b", 0, 0.5, 0.25], ["Pd", "4a", 0, 0, 0.25], ["Pd", "8h", 0.1486, 0.6486, 0]], "relaxed_in": "r²SCAN", "starting_structure": "a calculated one from the Alexandria database"}, "values": {"filled_shells": {"Pd 4d": {"electrons_per_atom": 9.7, "centre_eV": -2.97, "lower_mark_eV": -3.6, "upper_mark_eV": -2.4}}, "states_at_the_fermi_level_per_eV_per_atom": 0.43, "mean_states_per_eV_per_atom_in_ranges_from_the_fermi_level": {"−1.5 to 0 eV": 0.36, "−0.3 to 0 eV": 0.36, "0 to 0.3 eV": 0.45, "0 to 1.5 eV": 0.67}, "shares_at_the_fermi_level_percent": {"Ca 3d": 40, "Pd 4d": 8, "the rest": 51}, "states_at_the_fermi_level_per_eV_per_atom_of_its_element": {"Ca 3d": 0.35, "Pd 4d": 0.096}}, "ground_state": {"method": "r²SCAN", "program": "our DFT code", "energy_above_hull_meV_per_atom": 31, "magnetic_order": "none"}, "notes_on_the_results": {"notes": ["Within 1.5 eV of the Fermi level the density of states, per eV and atom and averaged over about 0.1 eV, is highest (1.06) at +1.25 eV. Within 1.5 eV of the Fermi level it is lowest (0.29) at −1.15 eV.", "The rest of the states lies in shells that aren't named, such as most elements' outer s, or in no orbital, as between the atoms. At the Fermi level it is so large that the named shells are a poor description. Most metals' empty p shells aren't projected on, so their neighbours' counts and shares take in part of that weight."]}, "run_times": {"this_property": ["Our DFT code, r²SCAN single point with density of states, 2 runs (16 atoms, 7×7×7 k-mesh, 13×13×13 k-mesh for the density of states): 59 s each on 16 vCPUs (AMD EPYC).", "Of these, the runs added for the analysis of the shells (methods run: r²SCAN) used 16 vCPU-minutes.", "Of these, the runs added for the analysis of the Fermi level (methods run: r²SCAN) used 16 vCPU-minutes.", "A calculation may also rest on runs that weren't added for it."]}}